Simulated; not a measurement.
{"property": "adsorption energy beyond DFT", "adsorbate": "Cl", "adsorbate_name": "chlorine atom", "adsorbate_formula": "Cl", "surface": "bare NiSi(010), in the setting Pnma, whose b is the shortest axis", "series": ["Adsorption of single atoms on bare NiSi(010), in the setting Pnma, whose b is the shortest axis, changing the element", "Adsorption of Cl on bare silicides and aluminides, changing the compound"], "definition": "The energy of the slab with one adsorbate, less those of the relaxed clean slab and the free adsorbate, so that a negative one means binding. It has no zero-point, thermal or spin–orbit term.", "slab": "The slab was cut from the bulk crystal, with 5 atomic layers. The lowest 2 are held at the bulk's places. Its cell has 40 Ni and 40 Si, and one adsorbate on one side, which is 0.89 per nm².", "structures": "A value beyond DFT is from single points on r²SCAN+rVV10's lattice and structures, and not at its own minimum. The structure with the adsorbate is the lowest found in which it stays whole, from poses that learned potentials proposed. It is bonded to 1 Si of the surface.", "methods": {"RPA": "Exact exchange and the RPA's correlation on PBEsol's orbitals, with PAW, cutoffs of 570 eV for the orbitals and 200 eV for the response, and the DFT code's own corrections for that cutoff and for the mesh. It takes the whole slab, without spin, in a cell 22 Å high, with a shifted 2×2 mesh, and the free adsorbate in a box, spin-polarised, with 1 unpaired electron. The slab has Fermi–Dirac smearing of 0.1 eV.", "the functionals": "Plane-wave PAW DFT, with a dipole correction and Gaussian smearing of 0.2 eV, extrapolated to none. r²SCAN+rVV10 relaxed the slabs at a cutoff of 570 eV with a shifted 2×2 mesh, and their energies are single points with a shifted 3×3 mesh. rev-vdW-DF2, vdW-DF2 and RPBE each relaxed the lowest structure and its references again, with no search of its own (so a looser form may be lower in it) and with the slab scaled to its own lattice, at 510 eV (570 for vdW-DF2). The free adsorbate is in a box, at Γ with 0.01 eV of smearing. The DFT code's cutoffs are the middle of a smooth edge, and its single points have its search for lower electronic states. The slab's runs have no spin, and that with the adsorbate was tested for a magnetic state."}, "known_errors": {"beyond DFT": "This sort of face and adsorbate is unchecked against measurements. In tests of convergence alone, a finer mesh or a higher response cutoff moved the RPA by 0.01 eV (1%) on average.", "the functionals": "This sort of face wasn't checked against measurements. On others r²SCAN+rVV10 mostly bound small adsorbates too strongly, with mean errors of 23% for atoms, radicals and CO on bare metals, 31% for other molecules there and 41% on bare conducting compounds. Against the RPA on its own structures, on Cu, Ru, Mo and TiN, r²SCAN+rVV10 bound molecules more strongly by 0.42 eV on average (44%, in 38 cases), and atoms and radicals by 0.45 eV (12%, in 17). rev-vdW-DF2 did so by 21% and 13%. In 70 random cases, two searches that were at least as thorough as this one differed by over 0.05 eV in five (by up to 1.2 eV, or about 50%), and in a sixth only one of them found a minimum with the molecule whole. So a lower structure is missed in a few per cent or more. In 25 cases, 1.3 to 2 times the area moved the energy by 0.02 eV on average (1%), and 0.19 at most. On ten metallic faces two more held layers moved CO's and O's energies by 0.06 eV on average (2%), and by 0.13 at most."}, "notes": ["This five-layer slab takes a (1×2) distortion of up to 0.5 Å, which is calculated and not a measured one, and an adsorbate can change it.", "The energies here count from a higher, metastable form."], "doubts": ["Some of these results are doubtful; see the notes after them."], "adsorption_energy_eV": {"RPA": -3.37, "r²SCAN+rVV10": -3.91, "rev-vdW-DF2": -3.75, "vdW-DF2": -3.26, "RPBE": -3.43}, "agreement": "All the methods agree on the sign.", "structure": {"about": "In Å, from the slab's nearest atom, with z along the outward normal.", "cell_ang": [[10.179, 0.0, 0.0], [0.0, 11.095, 0.0], [0.0, 0.0, 24.0]], "adsorbate": ["Cl 0.38 -0.68 1.94"], "nearest_atoms_of_the_slab": ["Si 0.00 0.00 0.00", "Si 2.55 -2.71 -0.15", "Ni -1.69 1.49 -0.15", "Ni 0.96 -1.62 -1.55", "Ni 0.87 2.25 -0.24", "Ni -1.57 -1.03 -1.46", "Si 1.86 0.59 -1.53", "Ni 0.84 -4.13 -0.13", "Si -2.53 -2.68 -0.10", "Ni 3.39 1.48 -0.15"]}, "notes_on_the_results": {"doubts": ["In rev-vdW-DF2 an atom of the slab far from the adsorbate moved by 0.5 Å, so that value may depend on the size of the cell, and compare two forms of the slab."]}, "run_times": ["the RPA on PBEsol's orbitals, in the DFT code, 2 runs (80 to 81 atoms): 185 to 190 s each on one H200.", "the RPA on PBEsol's orbitals, for the free adsorbate, in the DFT code (1 atoms): 16 s on one H200."]}